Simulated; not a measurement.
{"formula": "Ag7NiF12", "space_group": "R-3", "property": "lattice thermal conductivity", "of": {"temperature_K": 600}, "method": {"name": "the phonons' Boltzmann equation with three-phonon, four-phonon and isotope scattering but none by electrons or spins, and wave-like tunnelling between branches, on forces from r²SCAN+U", "program": "The DFT code, phono3py 4.13 and FourPhonon 1.3, with our own scripts for the force constants", "known_error": "In our tests near 300 K, some in PBEsol, crystals that were too anharmonic for this method or had imaginary modes came out at 0.3 to 4 times the measured value."}, "notes": ["The crystal is taken as perfectly ordered, and any mixing of its elements on one kind of site, as in a solid solution, would usually lower the conductivity, and greatly if their masses differ widely.", "The forces are those of the ferromagnetic state that was calculated, at 0 K. Heat that the spins carry is left out, and so is their scattering of phonons. That scattering would lower the lattice's part, above all where the spins are disordered. In r²SCAN+U the crystal has no gap, or one of under 0.1 eV. Heat that electrons carry, which is most of a good metal's, is left out, and so is their scattering of phonons. In our test, InAs, InSb and black phosphorus, whose calculated gaps are under 0.1 eV, came within 13% of their measured conductivities. Cu, TiC and θ-TaN came within 15% of the lattice's part in published calculations that have that scattering, but W was 4 times as high. Al was about 2 to 3.5 times as high as published even without it. TiN, HfN, TaC and NbC, which were checked for their high values, were 4 to 9 times as high as published lattice parts.", "An element's sites are numbered in the order in which the structure lists them.", "The supercells' electrons are smeared by 0.2 eV, which weakens any anomaly that comes from the Fermi surface.", "Wavevectors q are in the reciprocal axes of the conventional cell. After ≡ comes the shortest equivalent one.", "The remaining notes are on the crystal's structure and ground state.", "r²SCAN+U can choose the wrong magnetic order, or give one to a crystal that really has none."], "caution": "Some of these results are doubtful; see the notes after them.", "structure": {"cell": {"a": 15.493, "c": 5.869}, "sites": [["Ag", "3a", 0, 0, 0], ["Ag", "18f", 0.076, 0.2454, 0.5053], ["Ni", "3b", 0, 0, 0.5], ["F", "18f", 0.0467, 0.6031, 0.0202], ["F", "18f", 0.0458, 0.9247, 0.6967]], "relaxed_in": "r²SCAN+U (U = 2.4 eV on Ni)", "starting_structure": "a calculated one from the Alexandria database"}, "values": {"conductivity_W_per_m_K": null}, "ground_state": {"method": "r²SCAN+U", "program": "dft", "energy_above_hull_meV_per_atom": 93, "magnetic_order": "ferromagnetic"}, "notes_on_the_results": {"notes": ["The conductivity isn't settled, since in displacements as large as thermal motion's at 600 K the cubic forces are 43.9% of the harmonic ones, and we trust force constants of the lattice at rest only up to 30%. The fitted force constants give no imaginary phonon.", "Its phonons' widths are on average 33.1% of their frequencies, counting none as over 100%, where we trust this perturbation theory only up to 8%. Without four-phonon scattering, whose calculated rates are unsure once they are so high, the mean width would be 20.1%. The solution itself came to 0.53 W/(m K), as a mean over directions. That and the figures below may be far off, and count as no values. In our tests, crystals that were too anharmonic mostly came out at 0.4 to 0.9 times their measured conductivities, but CuI at 4 times. The force constants were fitted to the forces in 70 randomly displaced supercells, without the long-range forces of Born charges, which need a gap.", "By direction, the solution came to 0.61 W/(m K) in the plane of a and b, and 0.37 along c.", "The heat capacity is 1.99 MJ/(m³ K). In displacements as large as classical thermal motion's, the cubic forces are 44% of the harmonic ones. The strongest bonds set that figure, which says little of a loosely held atom. Over all the modes, most of which carry little heat, the phonons' widths are on average 33.1% of their frequencies, and would be 20.1% without four-phonon scattering. Four-phonon collisions make 34% of the scattering of those that carry the heat.", "Half of the heat is carried by phonons below 24 cm⁻¹, and nine tenths below 108, in a spectrum that reaches 403 and whose widest gap runs from 311 to 344. Half is carried by free paths of over 1.6 nm, in modes that hold 0.99% of the heat capacity. Half is carried by phonons that are faster than 1.1 km/s, and half by those that live longer than 1.5 ps. These medians follow whichever modes still carry the heat, so more scattering can raise them.", "By frequency, in steps of 20 cm⁻¹ from zero, the shares of the heat are 41, 27, 10, 7, 4, 3, 2 and 2%, with 5% above 160. By branch, counted from the lowest at each wavevector, the first 6 carry 19, 27, 16, 4, 4 and 3%, and the other 54 together 27%.", "These are the 8 modes with the largest shares of the heat on this mesh of 297 wavevectors, each with its number of equivalent wavevectors, its frequency, speed and lifetime, and their joint share: branch 2 at q = (1/3, 0, 0), ×6, 14 cm⁻¹, 1.6 km/s, 4.5 ps, 4.8%; branch 1 at q = (1/3, 0, 0), ×6, 9 cm⁻¹, 1.2 km/s, 8.4 ps, 4.7%; branch 2 at q = (0, 1/3, 1/11), ×6, 15 cm⁻¹, 1.7 km/s, 4.3 ps, 4.2%; branch 3 at q = (0, 0, 1/11), ×2, 13 cm⁻¹, 2.4 km/s, 9.2 ps, 4.1%; branch 2 at q = (1/3, 0, 1/11), ×6, 13 cm⁻¹, 1.4 km/s, 6.3 ps, 3.9%; branch 1 at q = (1/3, 0, 1/11), ×6, 12 cm⁻¹, 1.2 km/s, 6.1 ps, 3.1%; branch 3 at q = (1/3, 0, 0), ×6, 22 cm⁻¹, 2.0 km/s, 1.8 ps, 3.1%; branch 1 at q = (0, 1/3, 1/11), ×6, 13 cm⁻¹, 1.2 km/s, 5.0 ps, 2.5%. The modes nearest Γ also stand for the longer waves that the mesh misses, so their shares, and those of the lowest frequencies, depend on the mesh. The four-phonon rates are sampled at random, so the lifetime and share of a mode that is scattered mostly that way can be far off.", "It would be 11% higher without four-phonon scattering, the same with one isotope of each element, and the same by relaxation times. Tunnelling between modes gives 80% of it, or 0.43 W/(m K), which is left out of the shares of the heat above. Our own correction for the longest sound waves, which phono3py's mesh samples poorly, gives 3% of the conductivity. In grains of 100 nm, whose walls scatter every phonon, it is 0.52 W/(m K), or 98% as much. That includes 0.43 W/(m K) of tunnelling, which was calculated again with the walls' scattering added to the modes' widths. Of the heat in those grains, tunnelling aside, half is carried below 24 cm⁻¹ and nine tenths below 110, and the lowest three branches carry 60%. With tunnelling, the conductivity within such a grain is 0.60 W/(m K) along a, 0.60 along b and 0.37 along c. Tunnelling isn't calculated again for the mean values without four-phonon scattering and with one isotope of each element, but is held at 0.43 W/(m K).", "By the fitted force constants, the lowest optical mode at Γ is 39 cm⁻¹, with 80% of its kinetic energy on Ag (74% on Ag2) and 20% on F (19% on F1); and the lowest mode of the waves that double the cell, at q = (0, 0, 3/2) ≡ (0, 1, 1/2), is 17 cm⁻¹, with 79% of its kinetic energy on Ag (64% on Ag2 and 15% on Ag1) and 21% on F (16% on F1). Under 40 cm⁻¹ the fit can be off by tens of cm⁻¹, and can hide a weak instability. A mode can be low because its atoms are heavy, so these shares needn't show which atom is held most loosely.", "At 600 K its phonons are strongly damped. Heat then also shifts their frequencies, which is left out, and can change the value by a third or more.", "A separate calculation of its harmonic spectrum, by frozen waves, found no imaginary mode at its own wavevectors.", "The remaining notes are on the crystal's structure and ground state.", "The ground state's Fermi level lies about 0.6 eV below a gap of about 1.5 eV, with 3 holes between them for every 20 atoms.", "The crystal comes out as a metal with its U, which suits insulators: a U favours moments, and an order of charges or orbitals that would open a gap can be missed."]}, "run_times": {"this_property": ["Drawing of randomly displaced supercells: 2 s on 4 vCPUs (AMD EPYC).", "r²SCAN+U single point, 74 runs (spin-polarised): from 59 s (60 atoms, 15 k-points) to 8.2 min (100 atoms, 24 k-points) on 16 vCPUs, summing to 3.8 h.", "phono3py and FourPhonon, phonon Boltzmann transport with three-phonon scattering and randomly sampled four-phonon processes, after a fit of force constants to given forces (20 atoms, 297 three-phonon q-points): 4.3 min on 16 vCPUs (AMD EPYC).", "Together these used 61 vCPU-hours."]}}